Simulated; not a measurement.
{"formula": "CrAs", "space_group": "Pnma", "property": "relaxed structure and ground state", "method": {"name": "PBEsol", "program": "dft", "in_general": "The crystal is relaxed with density functional theory in a plane-wave PAW code, using PBEsol, a GGA functional, with spin. DFT starts from a learned potential's guess (PET-MAD or PET-OMat) where that lies near the starting structure, and from the starting structure too where the guess goes far. A few collinear magnetic orders are tried wherever a moment survives, and the relaxation keeps the starting symmetry unless such an order lowers it. All this is at 0 K, for perfectly ordered crystals, without zero-point energy, spin–orbit coupling, a Hubbard U or long-range dispersion forces."}, "structure": {"cell": {"a": 5.445, "b": 3.538, "c": 6.007}, "sites": [["Cr", "4c", 0.0116, 0.25, 0.1932], ["As", "4c", 0.1919, 0.25, 0.5822]], "relaxed_in": "PBEsol", "starting_structure": "a measured one from the Crystallography Open Database", "before_relaxation": {"space_group": "Pnma", "cell": {"a": 5.741, "b": 3.486, "c": 6.222}, "sites": [["Cr", "4c", 0.01, 0.25, 0.19], ["As", "4c", 0.2, 0.25, 0.58]]}}, "values": {"volume_Å3_per_atom": 14.46, "density_g_per_cm3": 7.29, "formation_energy_eV_per_atom": -0.21, "band_gap_eV": 0.0, "magnetic_order": "antiferromagnetic", "net_spin_moment_μB_per_formula_unit": 0.0, "largest_atomic_spin_moment_μB": 1.75}, "measured": ["Measured at an unlisted temperature: a = 5.741 Å, b = 3.486 Å and c = 6.222 Å (Wyckoff, Crystal Structures, volume 1, 1963; COD 9008929). The relaxed volume is 7.1% smaller. In the measured cell, the relaxed fractional coordinates put every atom within 0.05 Å of its measured place."], "notes_on_the_results": {"notes": ["Relaxed CrAs: space group Pnma, 8 atoms in the primitive cell, 14.46 Å³ per atom, 7.29 g/cm³", "Neighbours: Cr has 6 As (1 at 2.40, 4 at 2.49 and 1 at 2.53 Å) and 4 Cr (2 at 2.81 and 2 at 2.92 Å) [CrAs₆ octahedron, angles 71 to 107°]. As has 6 Cr (1 at 2.40, 4 at 2.49 and 1 at 2.53 Å).", "Formation energy: −0.210 eV per atom, from bcc Cr (space group Im-3m) and grey As (space group R-3m).", "Magnetism: antiferromagnetic, with no net moment. Spins are opposed in all of the Cr–Cr pairs at 2.81 Å and in all at 2.92 Å. The spins form alternating (101) layers, 1.6 to 2.5 Å apart. The moments within atomic spheres, whose radii are about 0.4 of each atom's shortest bond and so grow with it, are Cr ±1.75 μB.", "This is the lowest state found from 20 collinear starts. On the structure relaxed from parallel spins, rougher runs with fewer k-points give the states these energies in meV per Cr, by the share of Cr–Cr pairs that are opposed: half at 2.83 Å, all at 3.15 Å and all at 5.58 Å, −40; half at 2.83 Å, all at 3.15 Å and none at 5.58 Å, −37; this order (all at 2.83 Å, all at 3.15 Å and none at 5.58 Å), −14.9; none at 2.83 Å, half at 3.15 Å and none at 5.58 Å, −10.1; parallel, 0. With each relaxed and with the full k-points, this state lies 84 meV per Cr below parallel spins. The order that is lowest in the list was relaxed too, and ended clearly higher. The list leaves out further states, from −1.3 up.", "This order ends lower than in the list, after a relaxation that strains the crystal by up to 2.9% and shifts atoms by up to 0.13 Å.", "Band gap (PBEsol): none, so it is a metal. The density of states at the Fermi level, averaged over about 0.1 eV, is 0.39 per eV per atom."]}, "run_times": {"this_calculation": ["PBEsol single point, 20 runs: from 5 s (8 atoms, 90 k-points, spin-polarised) to 53 s (8 atoms, 720 k-points, spin-polarised) on 4 vCPUs, summing to 5.9 min.", "PBEsol single point, 10 runs (16 atoms, spin-polarised): from 6 s (150 k-points, light settings) to 17 s (360 k-points) on 16 vCPUs, summing to 1.7 min.", "PBEsol relaxation, 6 runs (spin-polarised): from 8 s (16 atoms, 180 k-points, 2 steps) to 89 s (16 atoms, 160 k-points, 6 steps) on 16 vCPUs, summing to 3.7 min.", "PBEsol relaxation, 2 runs (8 atoms): 21 s (320 k-points, 7 steps) and 31 s (360 k-points, 2 steps) on 4 vCPUs.", "PBEsol single point with band energies (8 atoms, 720 k-points, bands at 315 k-points, spin-polarised): 35 s on 16 vCPUs (Intel Xeon).", "Together these used 2.1 vCPU-hours."]}}